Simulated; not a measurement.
{"formula": "TaPtAl", "space_group": "F-43m", "property": "Seebeck coefficient against doping and temperature", "of": {"carriers": "electrons"}, "method": {"name": "Boltzmann equation at a constant relaxation time, on r²SCAN's bands with spin–orbit coupling", "program": "The DFT code and BoltzTraP2 26.3.1", "known_error": "In our tests on 18 doped crystals with gaps under 1 eV in r²SCAN, it missed 76 measured coefficients by 24 μV/K in the median, and nine in ten by under 100."}, "notes": ["BoltzTraP2 interpolated the bands from 230 k-points that symmetry leaves distinct, and misses further points near the edges by about 2 meV.", "In an intermetallic compound of a transition metal, HSE06 can make the gap far too wide.", "Each mass is that of one parabolic band with as many electrons and the same conductivity or Seebeck coefficient. Those are of the electrons alone, and count the undoped crystal's own among them.", "While one sign of carrier conducts, the coefficient depends on how the relaxation time changes with energy, and not on its length. The second set of values has scattering in proportion to the density of states, which in doped crystals missed measurements by more, nearly always falling short, and sometimes had the wrong sign.", "The highest power factor is sought among the dopings of 10¹⁷ to 10²¹ per cm³ that give the coefficient the carriers' own sign, and leave the Fermi level within 0.5 eV of the gap.", "Doping only moves the Fermi level in the static crystal's bands, which is crude at 10²¹ per cm³. Phonon drag and polarons are left out, and whether the crystal can be so doped or so heated isn't calculated.", "The remaining notes are on the crystal's structure and ground state.", "In an intermetallic compound, boride, carbide or silicide of a transition metal, the gap in r²SCAN can be too wide as well as too narrow.", "With spin–orbit coupling a gap in r²SCAN is usually too narrow, so it needn't be nearer the real one than the gap without."], "caution": "Some of these results are doubtful; see the notes after them.", "values": {"net_doping_per_cm3": [1e+18, 1e+19, 1e+20, 1e+21], "seebeck_coefficient_microvolt_per_K": {"300 K": [-415, -224, -78, -23], "600 K": [-505, -316, -142, -46], "900 K": [-210, -357, -193, -72]}, "seebeck_coefficient_with_scattering_by_density_of_states_microvolt_per_K": {"300 K": [-360, -172, -38, 3], "600 K": [-447, -253, -83, 5], "900 K": [-369, -300, -123, 0]}, "conductivity_over_relaxation_time_1e18_per_ohm_m_s": {"300 K": [0.12, 1.2, 10, 57], "600 K": [0.11, 1.0, 9.3, 55], "900 K": [0.27, 0.94, 8.3, 52]}, "undoped_seebeck_coefficient_microvolt_per_K": {"600 K": -124, "900 K": -85}, "undoped_seebeck_coefficient_with_scattering_by_density_of_states_microvolt_per_K": {"600 K": -514, "900 K": -347}, "undoped_conductivity_over_relaxation_time_1e18_per_ohm_m_s": {"600 K": 0.014, "900 K": 0.24}, "undoped_carriers_of_each_sign_per_cm3": {"600 K": 8.2e+16, "900 K": 1.6e+18}, "fermi_level_above_the_conduction_band_bottom_eV": {"300 K": [-0.06, 0.01, 0.12, 0.43], "600 K": [-0.18, -0.06, 0.1, 0.42], "900 K": [-0.27, -0.14, 0.06, 0.4]}, "conductivity_mass_in_electron_masses": {"300 K": [0.23, 0.24, 0.28, 0.49], "600 K": [0.27, 0.27, 0.3, 0.51], "900 K": [0.31, 0.31, 0.34, 0.55]}, "seebeck_mass_in_electron_masses": {"300 K": [0.54, 0.54, 0.58, 0.76], "600 K": [0.58, 0.58, 0.61, 0.77], "900 K": [0.62, 0.62, 0.65, 0.83]}, "highest_power_factor_over_relaxation_time_1e10_W_per_m_K2_s": {"300 K": 7.1, "600 K": 19, "900 K": 33}, "doping_at_that_power_factor_per_cm3": {"300 K": 3e+19, "600 K": 1e+20, "900 K": 2e+20}, "seebeck_coefficient_at_that_power_factor_microvolt_per_K": {"300 K": -135, "600 K": -138, "900 K": -140}, "gap_of_these_bands_eV": 0.71}, "structure": {"cell": {"a": 6.035}, "sites": [["Ta", "4a", 0, 0, 0], ["Pt", "4c", 0.25, 0.25, 0.25], ["Al", "4b", 0.5, 0.5, 0.5]], "relaxed_in": "r²SCAN", "starting_structure": "a calculated one from the Alexandria database"}, "ground_state": {"method": "r²SCAN", "program": "dft", "energy_above_hull_meV_per_atom": 26, "magnetic_order": "none"}, "notes_on_the_results": {"notes": ["The undoped crystal's own electrons and holes change the coefficient by 10 μV/K or more up to 10¹⁹ per cm³ at 900 K, and the second set's often at heavier doping and lower temperature too. Those values hang on the gap, and on giving electrons and holes the same relaxation time. HSE06 gives these bands a gap of 1.12 eV.", "The bands have a gap of 0.71 eV, against a gap of 0.82 eV without spin–orbit coupling.", "Within 0.3 eV of their bottom, the conduction bands have minima at X (3 valleys). Valleys with a barrier of under 15 meV between them count as one.", "The undoped values hang on the gap, and the coefficient above all on the assumption that electrons and holes have the same relaxation time. At 600 K they hold only for a perfect crystal, since a real one's defects can outnumber so few carriers. At 300 K the gap is too wide for the sums to give them."]}, "run_times": {"this_property": ["r²SCAN+SOC single point with band energies, 4 runs (3 atoms, 7×7×7 k-mesh): from 7 s (bands at 35 k-points) to 25 s (bands at 95 k-points) on 4 vCPUs (Intel Xeon), summing to 67 s.", "BoltzTraP2, band interpolation and Boltzmann transport (3 atoms, 10 bands, 230 irreducible k-points): 21 s on 4 vCPUs (AMD EPYC).", "BoltzTraP2, band interpolation and search for valleys (3 atoms, 10 bands, 230 irreducible k-points): 21 s on 4 vCPUs (AMD EPYC).", "Together these used 7.3 vCPU-minutes."]}}